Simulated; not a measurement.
{"fragment": "B", "formula": "B", "face": "Al₃Ta(110)", "about": "Part of a survey of atoms and small clusters of C, B, Si and P, some with N or O, which a precursor or co-reactant might leave in the thermal atomic layer deposition of Al3Ta on itself. The slab was cut from the crystal at rev-vdW-DF2's lattice (a = 3.846, c = 8.550 Å), and is 8.1 Å thick, with its lowest 57% of atoms held and Al outermost. In rev-vdW-DF2 it had the lowest surface energy of 23 endings of 9 low-index faces that aren't polar, each in its smallest cell, at chemical potentials midway between those of the film's equilibria with its two neighbouring solids. In rev-vdW-DF2's tests of this slab with Cl, CO and an adatom, a finer k-mesh than the energies' moved an energy of adsorption by up to 0.01 eV (0.7%), a wider cell (where the site was the same) by 0.01 eV (0.6%), and more held layers by 0.04 eV (2.3%), where the percentages are of those energies' mean size.", "method": "Plane-wave PAW DFT. rev-vdW-DF2 made the structures and vibrations, from starts that learned potentials proposed, and r²SCAN+rVV10, optB88-vdW and RPBE are single points on those structures. optB88-vdW is close kin to rev-vdW-DF2, so their agreement shows little, and RPBE has no dispersion, so it binds large fragments too weakly. A star marks what is adsorbed. Each fragment is alone in its cell on a clean face, where a film that grows is crowded and rough. Energies are electronic, with no zero-point energy unless they say so. The slab is Al66Ta18, with its lowest 48 atoms held, in a cell of 1.40 nm² by 22.5 Å, with a dipole correction. Its k-mesh is 2×2 shifted for structures and 3×3 for energies, which are extrapolated from a Gaussian smearing of 0.2 eV. Each energy had a search for lower electronic states. rev-vdW-DF2's also tested for a magnet, and the other methods have spin only where it found one. Free molecules and solids were relaxed in rev-vdW-DF2 too, in cells and meshes of their own, and each method has one cutoff for them and the slab. Atoms count as bonded within 1.22 times the sum of their covalent radii plus 0.1 Å, and hollows of different stacking aren't told apart. Wavenumbers are with the slab held still, so by the reduced mass the stretch of a bond to one of its atoms is too low, by up to about half where that atom is much the lighter.", "search": "The learned potential PET-MAD relaxed 32 starts, which were made by docking it at random sites. Another learned potential relaxed 48 more starts. DFT relaxed 5 of the proposed structures.", "known_errors": ["Against 9 binding energies of H, O and small molecules on Ru, Rh and Ir, derived from measurements, the mean absolute error was 0.33 eV (29% of the mean size) in rev-vdW-DF2, 0.49 (43%) in r²SCAN+rVV10, 0.33 (29%) in optB88-vdW and 0.29 (25%) in RPBE. In rev-vdW-DF2, all of them were too strong. RPBE's error is mostly that of NH₃ and two alkanes, which it binds too weakly or not at all. In rev-vdW-DF2, 7 differences between them of over 0.2 eV (0.61 on average) were 25% off, and 100% had the right sign. So rev-vdW-DF2 missed our pass mark (0.2 eV and 25%, with differences under 50% off and 85% right in sign). Trends between faces are barely tested. No measured case had a halogen, a precursor or a large ligand, or was on Mo or a compound.", "No measured case had B, Si, P, a bare cluster or a C–C scission, and the error in an energy of formation grows with each atom.", "A random 75 early fragments were searched again, about three times as hard and from another seed. In rev-vdW-DF2 that found a state over 0.1 eV lower (3% of a mean formation energy) in 6 of them, by at most 0.8 eV. The larger ones among them had had about 50 to 65 starts on PET-MAD, where later ones have 112."], "formation_energy_eV": {"reaction": "BH3(g) → B* + 1.5 H2(g)", "rev-vdW-DF2": 0.54, "r²SCAN+rVV10": 0.64, "optB88-vdW": 0.64, "RPBE": 0.75, "range": "0.21 eV, 33% of their mean size (0.10 eV without RPBE)", "signs": "agree"}, "in_rev-vdW-DF2": {"bonded": "B to 3 Al and 1 Ta", "bonds_to_the_slab_Å": {"B1–Al(s)": [2.15, 2.15, 2.18], "B1–Ta(s)": [2.17]}, "bader_charge_e": -2.13, "work_function_eV": {"clean": 4.01, "with_it": 4.14}, "d_band_centre_of_the_bonded_atoms_when_clean_eV": 0.47, "largest_move_of_a_slab_atom_Å": 0.19, "wavenumbers_cm-1": "364 484 492", "poses_and_their_eV_above_it_on_the_structures_mesh": [["B to 3 Al and 1 Ta", 0.0], ["B to 3 Al and 1 Ta", 0.04]], "structure_Å": "B1 0.00 0.00 0.43; Ta(s) 1.34 0.00 -1.27; Al(s) -1.45 0.00 -1.19; Al(s) -0.03 2.13 0.17; Al(s) -0.03 -2.14 0.17"}, "run_times": ["a search for a fragment's poses with the learned potential PET-MAD (85 atoms): 121 s on 16 vCPUs (Intel Xeon).", "relaxations with a learned potential, and not DFT (85 atoms): 8 s on one shared H100.", "rev-vdW-DF2 relaxation of a slab, 6 runs (84 to 85 atoms): 35 to 152 s each on 16 vCPUs (AMD EPYC, Intel Xeon).", "rev-vdW-DF2 single point on a slab, with a search for lower electronic states, 3 runs (84 to 85 atoms): 15 to 475 s each on 16 vCPUs (AMD EPYC, Intel Xeon).", "r²SCAN+rVV10 single point on a slab, with a search for lower electronic states, 2 runs (84 to 85 atoms): 89 to 289 s each on 16 vCPUs (AMD EPYC, Intel Xeon).", "optB88-vdW single point on a slab, with a search for lower electronic states, 2 runs (84 to 85 atoms): 43 to 201 s each on 16 vCPUs (AMD EPYC, Intel Xeon).", "RPBE single point on a slab, with a search for lower electronic states, 2 runs (84 to 85 atoms): 25 to 30 s each on 16 vCPUs (AMD EPYC).", "rev-vdW-DF2 force constants of an adsorbate by finite differences in the DFT code (85 atoms): 134 s on 16 vCPUs (Intel Xeon)."]}